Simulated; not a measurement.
{"formula": "SrAl2TiO6", "space_group": "C2/c", "property": "relaxed structure and formation energy", "method": {"name": "r²SCAN", "program": "dft", "known_error": "On oxides and halides in our tests, it missed measured formation enthalpies by 0.07 eV per atom and volumes by 1% on average. Its competing phases and elements may have used one too. Put on one zero, their energies agreed within 0.13 meV per atom in nine of ten, but about one magnetic run in fifty ended in another state."}, "notes": ["A learned potential took the relaxation's first steps, and DFT finished it. No distortion of lower symmetry was looked for, except any that an order of spins or orbitals brings, so the crystal may be unstable against one.", "The hull is built from a list of measured and predicted phases of these elements, in the same method. Most of those were relaxed by a learned potential and then loosely by DFT, which in a few left the potential's cell as it was.", "In our tests the cohesive energies of 22 transition metals missed by 0.4 eV per atom on average, and a compound carries its elements' errors in proportion.", "A label such as O1 counts that element's sites, in the structure's order.", "The formation energy is relative to fcc Sr (ferromagnetic in r²SCAN, unlike the real metal; the moments lower that metal by about 8 meV per Sr atom), fcc Al, ω-Ti (lower in r²SCAN than its usual form) and O₂ molecules.", "Our list of phases has no other structure of this formula, so none was compared.", "In a wide-gap oxide of Ti, V, Nb, Ta, Mo or W, the gap in r²SCAN is typically 0 to 15% below the measured edge of absorption, by our tests."], "values": {"formation_energy_eV_per_atom": -3.276, "energy_above_hull_meV_per_atom": 105, "cohesive_energy_eV_per_atom": 6.35, "band_gap_eV": 4.48, "gap_is_direct": false, "least_direct_gap_eV": 4.53, "density_g_per_cm3": 3.59, "volume_Å3_per_atom": 13.2, "magnetic_order": "none", "dimensions_of_bonding": 3, "is_polar": false, "nearest_neighbours_Å": {"Al–O": 1.81, "Ti–O": 1.81, "Sr–O": 2.5}, "neighbours": {"Sr": "8 O (6 at 2.50 to 2.56 and 2 at 3.06 Å)", "Al": "5 O at 1.81 to 1.95 Å [AlO₅ trigonal bipyramid]", "Ti": "4 O (2 at 1.81 and 2 at 1.82 Å) [TiO₄, with angles of 95, 100, 116 and 126°]", "O1": "1 Ti at 1.81 Å, 1 Al at 1.82 Å (Ti–O–Al 139°) and 1 Sr at 2.55 Å", "O2": "3 Al (1 at 1.81, 1 at 1.83 and 1 at 1.95 Å) and 1 Sr at 3.06 Å", "O3": "1 Ti at 1.82 Å, 1 Al at 1.85 Å (Ti–O–Al 132°) and 2 Sr at 2.50 and 2.56 Å"}, "shortest_distances_of_other_pairs_Å": {"Al–Al": 2.75, "Sr–Ti": 3.23, "Al–Ti": 3.36, "Sr–Al": 3.63, "Sr–Sr": 3.88}, "lowest_mixture_of_other_formulas": [{"formula": "Al2O3", "space_group": "R-3c", "share_of_atoms": 0.5, "formation_energy_eV_per_atom": -3.308, "structure_is_from": "the Materials Project"}, {"formula": "SrTiO3", "space_group": "I4/mcm", "share_of_atoms": 0.5, "formation_energy_eV_per_atom": -3.454, "structure_is_from": "the Materials Project"}], "energy_above_that_mixture_meV_per_atom": 105}, "structure": {"cell": {"a": 8.649, "b": 11.055, "c": 6.124, "beta": 115.66}, "sites": [["Sr", "4e", 0, 0.1077, 0.25], ["Al", "8f", 0.1263, 0.4278, 0.1646], ["Ti", "4e", 0, 0.7998, 0.25], ["O", "8f", 0.0904, 0.275, 0.0427], ["O", "8f", 0.1203, 0.4545, 0.4559], ["O", "8f", 0.1374, 0.089, 0.7014]], "relaxed_in": "r²SCAN", "before_relaxation": {"source": "a calculated one from the Alexandria database", "space_group": "C2/c", "cell": {"a": 8.764, "b": 11.156, "c": 6.163, "beta": 115.41}, "sites": [["Sr", "4e", 0, 0.1076, 0.25], ["Al", "8f", 0.1261, 0.4276, 0.1638], ["Ti", "4e", 0, 0.8002, 0.25], ["O", "8f", 0.0893, 0.2748, 0.0421], ["O", "8f", 0.1197, 0.4547, 0.4549], ["O", "8f", 0.1384, 0.0892, 0.7024]]}}, "notes_on_the_results": {"notes": ["Through its 8 O, Sr shares edges with 2 Sr, 4 Al and 3 Ti, and corners with 4 Al. Through its 5 O, Al shares edges with 2 Sr and 2 Al, and corners with 2 Sr, 2 Al (Al–O–Al 143°) and 2 Ti. Through its 4 O, Ti shares edges with 3 Sr, and corners with 4 Al.", "No moments survive from a start with parallel spins.", "The band gap is indirect, from a point near k = (0.62, 0, −0.39) to the zone-boundary point k = (0, 1, 0). The least direct gap lies at a point near k = (0.56, 0, −0.4). Here k is in the reciprocal axes of the conventional cell."]}, "run_times": {"relaxation_and_ground_state": ["The learned potential PET-MAD, first guess at the structure, which DFT may not use (20 atoms): 11 s on 4 vCPUs (Intel Xeon).", "r²SCAN single point (20 atoms, 36 k-points, spin-polarised): 15 s on 4 vCPUs (AMD EPYC).", "r²SCAN single point (20 atoms, 150 k-points): 9 s on 16 vCPUs (AMD EPYC).", "r²SCAN relaxation (20 atoms, 36 k-points, 5 steps): 7 s on 16 vCPUs (AMD EPYC).", "r²SCAN single point with band energies, 2 runs (20 atoms, 36 k-points): 8 s (bands at 35 k-points) and 12 s (bands at 108 k-points) on 16 vCPUs (AMD EPYC).", "r²SCAN single point with band energies (20 atoms, 36 k-points, bands at 15 k-points): 13 s on 4 vCPUs (AMD EPYC).", "Together these used 12 vCPU-minutes."]}}